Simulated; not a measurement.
{"formula": "Cu2CdSiTe4", "space_group": "I-42m", "property": "barrier to an ion's migration", "of": {"ion": "Cu", "charge": 1, "mechanism": "vacancy", "path": "the easiest that leads in all three directions"}, "method": {"name": "r²SCAN+rVV10 in a supercell, on paths from nudged elastic bands in the learned potential PET-MAD", "program": "The DFT code, with UPET 0.3.1 and ASE 3.30 for the paths", "known_error": ""}, "notes": ["The barrier is the least energy, above the lowest form of one isolated vacancy, at which the hops that were found join into one network in three directions. The energy to make the vacancy, its binding to other defects, and zero-point motion are left out.", "The supercell has 64 atoms and repeats every 12.2 Å, with the crystal's lattice held. The vacancy is made by removing Cu⁺, against a uniform background charge, so no polaron goes with it.", "The potential's own figures and the size corrections come from structures that the learned potential PET-MAD relaxed and DFT didn't. The potential was trained on r²SCAN, and has no notion of charge.", "Each energy has its own size correction, for the strain between the defect and its periodic copies, which the potential finds in a cell of 320 atoms.", "The search follows a limited number of forms and hops, and can miss a lower path.", "Fixed settings of the search for hops, unless a run says otherwise: BFGS relaxes the defect's forms to 0.015 eV/Å or for 150 steps, whichever comes first. Each hop is first relaxed halfway along, in up to 5 of the roomiest ways past the atoms in between. Only hops that may bear on a barrier, and a few more, get a band, by one of those ways. Another way gets one only if its middle lies below that band's top, so a lower way can be missed. A band starts with 5 to 9 images between its ends, and has springs of 1 eV/Å² and the improved tangent. FIRE moves it to 0.3 eV/Å or for 25 steps, and then, with its top image climbing and looser limits for the others, to 0.04 eV/Å or for 80 steps. A band that passes a resting place is split there. A top image that hasn't settled is then moved on its own, by BFGS. A hop is given up if its ends relax to other places, if over 0.12 eV/Å is left on its top image, or if an atom jumps over 2.2 Å between images. In a larger cell BFGS relaxes each form and saddle to 0.01 eV/Å or for 110 steps, with a saddle kept from moving along its unstable mode, or along its band if none is found. It counts as lost there if its fastest atom's distance to one of its 4 nearest neighbours changes by over 0.3 Å. Any band still running 120 minutes into the search is stopped, and so is any relaxation at 180 minutes.", "Fixed settings of the denser bands in PET-MAD: up to 12 hops that still have no saddle, and may decide the easiest path or the barrier that was asked for, get such bands from two starts, and keep the lower. Those have 7 to 35 images between their ends, whatever number the run has set, and springs of 5 eV/Å². FIRE moves them whole for up to 250 steps, and only then do their top images climb, by BFGS. They are given up 220 minutes into the search, and in this potential the search's other two limits on time are 180 minutes longer than usual.", "Fixed settings of DFT's correction of a hop: it takes up to 10 quasi-Newton steps, which start from the potential's force constants and move no atom over 0.2 Å. They end once the next is predicted to change the energy by under 0.02 eV, or 0.06 after the last that is allowed, and that change is added. A saddle whose first forces reach 0.15 eV/Å (rms) is also tested by a step off it, if any step is left.", "The values leave out spin–orbit coupling.", "The remaining notes are on the crystal's structure and ground state.", "r²SCAN+rVV10 puts Cu's and Ag's filled d levels too high, so such a compound's gap is typically 0.6 to 1.1 eV too narrow, and can close.", "With spin–orbit coupling a gap in r²SCAN+rVV10 is usually too narrow, so it needn't be nearer the real one than the gap without."], "values": {"barrier_in_all_three_directions_eV": 1.0, "hops_calculated_in_DFT": [{"between": "two Cu sites", "length_Å": 5.89, "direction": "along c", "saddle_above_the_lowest_form_eV": 0.82}, {"between": "two Cu sites", "length_Å": 4.32, "direction": "along ⟨110⟩", "saddle_above_the_lowest_form_eV": 1.0}, {"between": "two Cu sites", "length_Å": 6.12, "direction": "along a", "saddle_above_the_lowest_form_eV": 1.07}], "neighbours_of_the_moving_ion": {"at_the_limiting_saddle": "3 Te at 2.54 to 2.66 Å and 1 Si at 2.78 Å", "nearest_other_atom_there": "Cd at 3.01 Å", "nearest_Te_there_had_they_not_moved": "2.43 to 2.75 Å", "nearest_Te_when_it_is_on_its_lattice_site": "4 at 2.56 Å"}, "size_correction_in_the_barrier_eV": -0.03, "by_the_learned_potential_alone": {"barrier_in_all_three_directions_eV": 1.1, "energies_along_the_limiting_hop_without_size_correction_eV": [0.0, 0.16, 0.4, 0.69, 1.02, 1.12, 1.02, 0.71, 0.41, 0.15, 0.0], "limiting_hop_bows_by_Å": 1.0}}, "structure": {"cell": {"a": 6.116, "c": 11.785}, "sites": [["Cu", "4d", 0, 0.5, 0.25], ["Cd", "2a", 0, 0, 0], ["Si", "2b", 0, 0, 0.5], ["Te", "8i", 0.2299, 0.2299, 0.3652]], "relaxed_in": "r²SCAN+rVV10", "starting_structure": "a calculated one from the Materials Project"}, "ground_state": {"method": "r²SCAN+rVV10", "program": "dft", "energy_above_hull_meV_per_atom": 8, "magnetic_order": "none"}, "notes_on_the_results": {"notes": ["For the lowest vacancy and 1 of the other saddles, DFT's energy is that of a structure which the potential relaxed and DFT didn't, since DFT's forces on it were already small.", "On the potential's vacancy and saddle, r²SCAN+rVV10 found forces of 0.05 eV/Å (rms). Relaxing the saddle in r²SCAN+rVV10 moved atoms by up to 0.14 Å. That took 1 step for the saddle.", "The easiest path, which crosses the crystal along c, takes 0.82 eV, by a calculation that rests partly on structures which only the potential relaxed. The search tries no hop longer than 6.3 Å, and the 0.82 eV hop is nearly that long, so it may have missed a lower path.", "In the supercell the potential has 0.91 eV for the saddle that limits its own easiest path, and on the same structures, with no atom moved, a second potential, PET-OMat, has 0.78 eV."]}, "run_times": {"this_property": ["The learned potential PET-MAD, relaxations and nudged elastic bands for a vacancy's hops, then single points of the smaller cell in PET-OMat (63 atoms, at least 3 paths, minima and saddles relaxed again with 319 atoms): 4.8 min on 16 vCPUs (AMD EPYC).", "The learned potential PET-MAD, finite-difference Hessian to precondition DFT's steps, 4 runs (63 atoms): 33 to 63 s each on 4 vCPUs, summing to 3.1 min.", "r²SCAN+rVV10 single point, 6 runs (63 atoms, 4 k-points, charged cell): 20 to 29 s each on 16 vCPUs (AMD EPYC), summing to 2.6 min.", "Together these used 2.2 vCPU-hours."]}}